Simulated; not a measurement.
{"formula": "Ca2Fe2P2N", "space_group": "C2/m", "property": "altermagnetism and spin splitting", "method": {"name": "r²SCAN", "program": "dft", "known_error": "Its classing of a given order agreed with a second analysis for all 137 antiferromagnets in our tests, so it is as sure as the calculated order and structure."}, "notes": ["These values belong to the calculated collinear order, which may well not be the real one, and another order would have others.", "In the calculated order, spins are opposed in half of the Fe–Fe pairs at 2.76 Å and in all at 3.68 Å. The real crystal's pattern can be another.", "The remaining notes are on the crystal's structure and ground state.", "r²SCAN's large moments can open a gap in a chalcogenide or pnictide of Fe, Co or Ni that is really a metal, as FeSe is, though a real gap may also be over twice as wide.", "r²SCAN can choose the wrong magnetic order, or give one to a crystal that really has none."], "caution": "The crystal's structure or ground state is in some doubt; see the notes after the results.", "values": {"is_altermagnet": false, "largest_spin_moment_within_a_sphere_μB": 2.53}, "structure": {"cell": {"a": 10.926, "b": 3.725, "c": 6.708, "beta": 122.44}, "sites": [["Ca", "4i", 0.4452, 0, 0.7038], ["Fe", "4i", 0.1877, 0, 0.0712], ["P", "4i", 0.1837, 0, 0.7199], ["N", "2a", 0, 0, 0]], "relaxed_in": "r²SCAN", "starting_structure": "a calculated one from the Alexandria database"}, "ground_state": {"method": "r²SCAN", "program": "dft", "energy_above_hull_meV_per_atom": 0, "magnetic_order": "antiferromagnetic"}, "notes_on_the_results": {"notes": ["It isn't an altermagnet, since a translation takes one spin's atoms to the other's, which makes the two spins' bands the same at every k-point. None of the orders that were searched is one.", "The remaining notes are on the crystal's structure and ground state.", "In its magnetic order, a distortion shifts atoms by up to 0.04 Å, which is averaged out in the structure that is given."]}}